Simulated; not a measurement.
{"material": "amorphous C₅₅B₃₅Si₁₀ at 2.907 g/cm³", "nominal_atomic_percent": {"B": 35.0, "C": 55.0, "Si": 10.0}, "how_its_cells_were_made": "Learned potentials (NEPs) cooled 6 melts of about 100 atoms (starting temperature 3800 to 4400 K) at 8.9 to 37 K/ps, at the stated density. Of several coolings of each, the amorphous one of lowest energy was annealed by the learned potential PET-MAD. The amorphous ones were 2 from NEP89 and 4 from the NEP fitted to PBEsol. VASP, in r²SCAN+rVV10 without spin, then relaxed each glass's atoms at 0 K. Springs hindered gas molecules from forming while it was hot. The density is an input. So fast a quench leaves far more dangling bonds than a real film has, and the composition may really crystallise or unmix.", "cell": "Number 1 of 6. One cell's values scatter about the glass's.", "atoms_in_the_cell": {"B": 34, "C": 54, "Si": 10}, "structure": {"method": "A learned potential's quench, last relaxed in r²SCAN+rVV10 by our DFT code.", "cubic_cell_side_angstrom": 9.049, "positions_angstrom": {"B": [[4.06, 5.78, 7.67], [5.57, 0.4, 1.77], [2.29, 1.02, 0.35], [0.59, 6.42, 2.0], [0.99, 4.95, 0.94], [3.72, 7.95, 5.61], [7.22, 3.14, 2.23], [3.38, 5.1, 4.49], [4.7, 7.41, 3.33], [7.18, 3.82, 0.03], [3.36, 4.59, 6.68], [1.79, 1.17, 7.11], [2.81, 6.15, 2.81], [7.09, 5.1, 5.66], [4.92, 7.2, 0.73], [7.97, 6.87, 1.21], [5.94, 5.04, 0.91], [0.11, 1.27, 6.77], [2.96, 2.69, 5.05], [5.64, 5.16, 3.26], [0.28, 0.02, 1.67], [8.92, 2.88, 6.94], [8.61, 7.98, 6.09], [1.25, 5.39, 4.53], [8.24, 4.99, 3.24], [2.18, 6.96, 6.17], [2.8, 0.01, 2.43], [3.42, 4.92, 0.65], [2.18, 5.63, 7.59], [0.58, 8.01, 8.22], [8.26, 3.43, 4.68], [3.48, 0.49, 6.79], [6.53, 3.1, 6.68], [5.43, 4.81, 7.6]], "C": [[7.85, 3.75, 6.13], [6.45, 5.74, 6.89], [2.35, 5.49, 5.71], [7.12, 7.78, 2.16], [1.97, 8.12, 5.3], [3.69, 0.55, 3.61], [1.34, 6.59, 3.43], [8.38, 7.39, 7.46], [6.01, 3.46, 8.14], [0.32, 4.27, 4.07], [1.45, 3.52, 1.36], [2.95, 3.44, 0.92], [7.48, 2.54, 3.67], [5.54, 7.82, 2.04], [0.74, 1.2, 0.48], [0.88, 3.35, 8.05], [5.85, 4.05, 2.14], [3.03, 2.33, 8.95], [7.49, 5.43, 0.58], [1.33, 0.04, 2.9], [2.41, 5.82, 1.37], [6.98, 5.55, 4.1], [2.34, 0.41, 5.75], [4.26, 8.48, 0.06], [4.45, 7.21, 6.95], [3.66, 8.24, 7.74], [5.62, 2.14, 5.92], [3.18, 3.06, 6.53], [5.4, 0.51, 0.11], [2.21, 2.62, 7.65], [8.35, 0.42, 5.71], [0.73, 0.52, 8.11], [5.95, 8.77, 4.73], [4.75, 1.4, 2.81], [0.93, 4.89, 8.3], [2.19, 7.32, 7.77], [4.26, 5.96, 3.52], [4.47, 8.51, 4.38], [8.77, 8.07, 4.61], [4.31, 1.89, 6.68], [0.29, 7.66, 0.91], [7.99, 2.82, 0.82], [1.3, 1.38, 3.66], [7.65, 0.17, 2.17], [0.5, 2.71, 0.47], [8.53, 5.3, 1.72], [1.16, 7.98, 4.01], [3.05, 8.84, 0.94], [5.96, 7.12, 7.11], [6.67, 0.21, 8.26], [3.18, 3.68, 3.89], [2.57, 1.28, 4.58], [6.93, 7.87, 7.77], [4.72, 5.69, 0.17]], "Si": [[8.49, 1.01, 3.81], [8.25, 5.59, 7.78], [7.78, 1.01, 0.52], [4.76, 2.09, 8.43], [5.95, 1.64, 4.18], [6.59, 0.51, 6.32], [4.2, 3.13, 2.39], [1.46, 3.17, 3.14], [2.06, 7.37, 0.54], [7.13, 7.44, 3.96]]}}, "density": {"method": "It's an input.", "g_per_cm3": 2.91}, "pressure": {"method": "The static pressure at that density, in r²SCAN+rVV10 by our DFT code.", "known_error": "It was within 1.5 GPa of VASP's in 19 films. It depends on the quench, and isn't a prediction of a deposited film's stress.", "gpa": 6.9}, "thermal_conductivity": {"method": "Calculated by the harmonic theory of Allen and Feldman, in r²SCAN+rVV10 without spin, by our plane-wave PAW DFT code. That relaxed the cell's atoms again at its volume, to 0.003 eV/Å, and found its force constants by perturbation theory, at 500 eV and the k-point (¼, ¼, ¼). They were interpolated to 4×4×4 wavevectors, with the long-ranged forces of the Born charges. A mode's diffusivity sums its couplings to the others by the heat flux, and we gave that sum's delta function a Gaussian's standard deviation of 2.4 meV, which is four spacings of the lower half of the modes. The modes have Bose–Einstein statistics, and the structure is frozen at every temperature. Anharmonicity, the long free paths of sound waves, any electrons' heat and a film's interfaces are left out.", "known_error": "It failed its check, and can read far too low. For 17 films of silicon nitride, silicon and carbon at room temperature, it gave a median 0.7 of the measured value, and 0.4 to 1.0 for eight in ten. It told them apart no better than one constant does. Hydrogenated silicon came out at a third of the measured value, and a bulk diamond-like carbon at under a tenth. Three carbon films read 0.8 to 1.5 at room temperature, and 0.4 to 0.9 at 100 K.", "cautions": ["Some of these results are doubtful; see the notes after them."], "at_300_k_w_per_m_k": 1.73, "along_x_y_and_z_at_300_k_w_per_m_k": [1.7, 1.84, 1.66], "by_temperature_w_per_m_k": {"100 K": 0.455, "150 K": 0.84, "200 K": 1.2, "250 K": 1.49, "300 K": 1.73, "400 K": 2.07, "500 K": 2.27, "600 K": 2.4}, "notes_on_the_results": {"cautions": ["In this cell, halving or doubling the Gaussian changes the value at 100 K by 30%."]}}, "dielectric_response": {"method": "Perturbation theory in r²SCAN+rVV10 by our DFT code, on a shifted 2×2×2 mesh, with the ions' part from the harmonic modes at Γ. One soft mode can dominate that part in a cell.", "known_error": "These weren't checked against measurements, and defect levels in a quenched cell's gap can inflate them. In 16 cells the electronic constant was a median 7% above that of a method in VASP, and the static one 11%.", "electronic_dielectric_constant": 10.8, "static_dielectric_constant": 15.8, "mean_born_charges_e": {"B": 1.41, "C": -1.44, "Si": 3.0}}, "run_times": ["r²SCAN+rVV10 relaxation, perturbation theory with a field and Allen–Feldman sums in our DFT code (98 atoms): 359 s on 16 vCPUs (AMD EPYC)."]}